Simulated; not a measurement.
{"formula": "YMg4Cu", "space_group": "Pmma", "property": "orbital make-up of the electronic states", "method": {"name": "r²SCAN, with Löwdin's projections of the states", "program": "our DFT code", "known_error": "In our tests on 61 crystals, our DFT code and VASP agreed within 0.05 eV on a centre and 1 point on a share nine times in ten, but another choice of orbitals often changes a share by 10 to 60% of itself, and typically moves a centre by 0.1 eV, or by 0.3 for an early metal's d and 0.7 for a metal's p."}, "notes": ["Our DFT code projects the states on free atoms' orbitals, made orthogonal by Löwdin's method, and our own script averages over energy, so counts and shares are approximate.", "A shell's centre is the mean energy of the middle 80% of its filled states, over all its element's atoms, and its marks are the means around their 10% and 90% points. Its count includes its share of the bonds, so a formally empty shell has one too.", "Energies are from the Fermi level, and states are counted down to −12 eV, or −17 for Y 4d. A shell may have gaps between its marks, so its centre is a mean and needn't be a level. Weight in a distant band can pull a mark far out, and the centre too.", "Densities of states are of both spins, and are converged to about 5%, except beside narrow peaks and in dips. Those at the Fermi level are averaged over about 0.1 eV, so beside a steep edge they take in its tail.", "The d shell of Y is wide enough to take in part of the neighbours' states, so its weight in the filled states and at the Fermi level can be too high."], "caution": "Some of these results are doubtful; see the notes after them.", "values": {"filled_shells": {"Y 4d": {"electrons_per_atom": 2.6, "centre_eV": -1.26, "lower_mark_eV": -3.4, "upper_mark_eV": -0.2}, "Cu 3d": {"electrons_per_atom": 9.8, "centre_eV": -3.34, "lower_mark_eV": -3.6, "upper_mark_eV": -2.9}}, "states_at_the_fermi_level_per_eV_per_atom": 0.49, "mean_states_per_eV_per_atom_in_ranges_from_the_fermi_level": {"−1.5 to 0 eV": 0.51, "−0.3 to 0 eV": 0.51, "0 to 0.3 eV": 0.45, "0 to 1.5 eV": 0.54}, "shares_at_the_fermi_level_percent": {"Y 4d": 46, "Cu 3d": 2, "the rest": 52}, "states_at_the_fermi_level_per_eV_per_atom_of_its_element": {"Y 4d": 1.37, "Cu 3d": 0.047}}, "structure": {"cell": {"a": 8.518, "b": 4.124, "c": 7.501}, "sites": [["Y", "2e", 0.25, 0, 0.4003], ["Mg", "2a", 0, 0, 0], ["Mg", "2f", 0.25, 0.5, 0.0522], ["Mg", "4j", 0.0617, 0.5, 0.6928], ["Cu", "2e", 0.25, 0, 0.7944]], "relaxed_in": "r²SCAN", "starting_structure": "a calculated one from the Alexandria database"}, "ground_state": {"method": "r²SCAN", "program": "our DFT code", "energy_above_hull_meV_per_atom": 19, "magnetic_order": "none"}, "notes_on_the_results": {"notes": ["Within 1.5 eV of the Fermi level the density of states, per eV and atom and averaged over about 0.1 eV, is highest (0.70) at +1.40 eV. Within 1.5 eV of the Fermi level it is lowest (0.37) at the lower end of that range.", "The rest of the states lies in shells that aren't named, such as most elements' outer s, or in no orbital, as between the atoms. At the Fermi level it is so large that the named shells are a poor description. Most metals' empty p shells aren't projected on, so their neighbours' counts and shares take in part of that weight.", "The remaining notes are on the crystal's structure and ground state.", "The crystal lies 19 meV per atom above another structure of this formula, one from the Materials Project in space group Cmmm."]}, "run_times": {"this_property": ["Our DFT code, r²SCAN single point with density of states (12 atoms, 180 k-points, 1,152-point k-mesh for the density of states): 21 s on 16 vCPUs (AMD EPYC)."]}}